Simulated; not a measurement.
{"formula": "Sc2ZrPd4Si4", "space_group": "Immm", "property": "plasma frequency and Fermi velocity", "method": {"name": "r²SCAN", "program": "The DFT code and BoltzTraP2 26.3.1", "known_error": "In our tests on 28 metals, its plasma frequencies missed the measured ones by 13% in the median and were mostly too high, most of all in the magnets Fe and FeSn, at 1.7 and 2.6 times the measured."}, "notes": ["BoltzTraP2 interpolated the bands from 520 irreducible k-points. The sums over the Fermi surface are at 300 K, without spin–orbit coupling. The plasma frequency is Drude's, unscreened. All electrons are taken to have one mean free path λ, which isn't calculated. Correlations that make electrons heavier are left out."], "values": {"plasma_frequency_eV": 2.95, "rms_fermi_velocity_1e5_m_per_s": 2.93, "resistivity_times_mean_free_path_1e-16_ohm_m2": 18.5, "lowest_plasma_frequency_eV": 2.44, "highest_plasma_frequency_eV": 3.35, "resistivity_times_mean_free_path_along_best_axis_1e-16_ohm_m2": 16.0, "resistivity_times_mean_free_path_along_worst_axis_1e-16_ohm_m2": 25.0}, "structure": {"cell": {"a": 3.951, "b": 6.804, "c": 13.137}, "sites": [["Sc", "4i", 0, 0, 0.378], ["Zr", "2b", 0, 0.5, 0.5], ["Pd", "8l", 0, 0.2025, 0.1742], ["Si", "4g", 0, 0.3127, 0], ["Si", "4j", 0.5, 0, 0.2177]], "relaxed_in": "r²SCAN", "starting_structure": "a calculated one from the Open Quantum Materials Database"}, "ground_state": {"method": "r²SCAN", "program": "dft", "energy_above_hull_meV_per_atom": 7, "magnetic_order": "none"}, "notes_on_the_results": {"notes": ["The plasma frequency is 3.35 eV along a, 2.99 along c and 2.44 along b, with a root mean square of 2.95. On their own k-mesh, these sums have 0.62 states per eV and atom at the Fermi level.", "The resistivity times λ is 16.0 × 10⁻¹⁶ Ω m² along c, 16.7 along a and 25.0 along b, with a harmonic mean of 18.5."]}, "run_times": {"this_property": ["r²SCAN single point with band energies, 5 runs (11 atoms, 240 k-points): from 8 s (bands at 77 k-points) to 19 s (bands at 520 k-points) on 16 vCPUs (AMD EPYC), summing to 79 s.", "BoltzTraP2, band interpolation and Boltzmann transport, 3 runs (11 atoms, 5 bands): from 4 s (77 irreducible k-points) to 5 s (520 irreducible k-points) on 4 vCPUs (AMD EPYC), summing to 14 s.", "Together these used 22 vCPU-minutes."]}}